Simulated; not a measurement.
{"formula": "YWN3", "space_group": "P2_1/m", "property": "refractive index and optical absorption", "method": {"name": "r²SCAN by independent particles, moved to HSE06's gap, without excitons, local fields, phonons or spin–orbit coupling", "program": "dft", "known_error": "In our tests on 54 crystals with direct gaps over 1.2 eV, it missed the refractive index measured below the gap by 3% on average, while Abbe numbers were about a quarter too high, and absorption near the edge was often only half the measured."}, "notes": ["If p, d or f levels of W form a band edge, spin–orbit coupling mixes them, which can brighten a weak or forbidden transition, though not one that parity forbids, and can shrink the spread between polarisations.", "The onsets share the error of HSE06's gap. In our tests on 150 semiconductors to which it gave 1 to 4 eV, HSE06 missed the measured gap by 0.3 eV on average, and was up to about 1 eV too narrow in ionic ones.", "The remaining notes are on the crystal's structure and ground state.", "The gap in r²SCAN is typically 20 to 30% too narrow, by our tests."], "caution": "The crystal's structure or ground state is in some doubt; see the notes after the results.", "structure": {"cell": {"a": 5.714, "b": 3.633, "c": 7.924, "beta": 108.28}, "sites": [["Y", "2e", 0.2015, 0.25, 0.3998], ["W", "2e", 0.3847, 0.25, 0.8197], ["N", "2e", 0.0728, 0.25, 0.6539], ["N", "2e", 0.5612, 0.25, 0.6637], ["N", "2e", 0.6324, 0.25, 0.0904]], "relaxed_in": "r²SCAN", "starting_structure": "a calculated one from the Materials Project"}, "values": {"refractive_index_at_long_wavelengths": 2.55, "electronic_permittivity": 6.53, "refractive_index_at_589_nm": 2.74, "refractive_index_at_589_nm_by_polarisation": {"at 32° from c": 2.62, "at 51° from a": 2.78, "along b": 2.81}, "birefringence_at_long_wavelengths": 0.11, "birefringence_at_589_nm": 0.19, "abbe_number": null, "onset_of_direct_absorption_at_1_per_μm_eV": 2.64, "onset_above_band_gap_eV": 0.23, "onset_of_direct_absorption_at_10_per_μm_eV": 3.33, "direct_absorption_at_589_nm_per_μm": 0, "efficiency_of_an_ideal_solar_cell_0.5_μm_thick_by_direct_absorption_percent": 10.0}, "ground_state": {"method": "r²SCAN", "program": "dft", "energy_above_hull_meV_per_atom": 36, "magnetic_order": "none"}, "notes_on_the_results": {"notes": ["Every transition is moved up by 0.65 eV, which makes the least direct gap 2.40 eV, as in HSE06. That is also its band gap.", "The transition across r²SCAN's least direct gap, at Γ, is weak: its Kane energy 2|p|²/m is 0.38 eV, as a mean over polarisations. The first transition at that point whose mean Kane energy is 1 eV or more lies 0.91 eV higher.", "Some polarisation reaches 1 per μm at 2.44 eV, and at 3.23 eV all of them do, a spread of 0.79 eV. The first polarisation lies along b and the last at 3° from c, 90° apart.", "Up to 9 eV, the mean ε₂, smoothed, has peaks of 6.6 at 3.9 eV, 7.2 at 4.7 eV and 7.0 at 7.1 eV.", "The mean index rises by 0.1817 from 656 to 486 nm, for an Abbe number of 9.6, which doesn't count, since the crystal absorbs at or near those wavelengths.", "Sunlight (AM1.5G) offers 7.5 mA/cm² above the band gap of 2.40 eV, of which a film 500 nm thick on a mirror, with no reflection at its front, absorbs 5.2. With only the radiative loss of a perfect absorber with that gap, a film's efficiency would be 10.0%.", "The remaining notes are on the crystal's structure and ground state.", "The crystal lies 36 meV per atom above another structure of this formula, one from our own calculations in space group Pnma."]}, "run_times": {"this_property": ["HSE06 single point with band energies (10 atoms, 60 k-points, bands at 2 k-points): 14 s on 16 vCPUs (AMD EPYC).", "r²SCAN single point with independent-particle optics, 2 runs (10 atoms, 96 k-points): 12 s (1 k-point for the optics, 36 empty bands) and 3.7 min (53 empty bands) on 4 vCPUs (AMD EPYC).", "Together these used 19 vCPU-minutes."]}}